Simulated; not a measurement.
{"formula": "Mg2TeSe", "space_group": "Cm", "property": "lattice thermal conductivity", "of": {"temperature_K": 600}, "method": {"name": "the phonons' Boltzmann equation with three-phonon, four-phonon and isotope scattering, and wave-like tunnelling between branches, on forces from r²SCAN+rVV10", "program": "The DFT code, phono3py 4.13 and FourPhonon 1.3, with our own scripts for the force constants", "known_error": "In our tests near 300 K, some in PBEsol, crystals that were too anharmonic for this method or had imaginary modes came out at 0.3 to 4 times the measured value."}, "notes": ["Te and Se are ordered here on sites with like surroundings, over which a real sample may mix them at random. The conductivity is the ordered model's. Scattering by disorder is left out, so the disordered alloy's may be several times lower, above all where it mixes unlike masses.", "An element's sites are numbered in the order in which the structure lists them.", "Wavevectors q are in the reciprocal axes of the conventional cell.", "The values leave out spin–orbit coupling.", "The remaining notes are on the crystal's structure and ground state.", "The gap in r²SCAN+rVV10 is typically 20 to 30% too narrow, by our tests.", "With spin–orbit coupling a gap in r²SCAN+rVV10 is usually too narrow, so it needn't be nearer the real one than the gap without."], "caution": "Some of these results are doubtful; see the notes after them.", "values": {"conductivity_W_per_m_K": null}, "structure": {"cell": {"a": 14.476, "b": 4.377, "c": 7.567, "beta": 100.3}, "sites": [["Mg", "2a", 0, 0, 0], ["Mg", "2a", 0.2345, 0, 0.7426], ["Mg", "2a", 0.4795, 0, 0.4596], ["Mg", "2a", 0.7451, 0, 0.2121], ["Te", "2a", 0.4294, 0, 0.7971], ["Te", "2a", 0.6741, 0, 0.5307], ["Se", "2a", 0.1814, 0, 0.0488], ["Se", "2a", 0.9257, 0, 0.2862]], "relaxed_in": "r²SCAN+rVV10", "starting_structure": "a calculated one from the Alexandria database"}, "ground_state": {"method": "r²SCAN+rVV10", "program": "dft", "energy_above_hull_meV_per_atom": 26, "magnetic_order": "none"}, "notes_on_the_results": {"notes": ["The conductivity isn't settled, since in displacements as large as thermal motion's at 600 K the cubic forces are 31.2% of the harmonic ones, and we trust force constants of the lattice at rest only up to 30%. Its phonons' widths are on average 2.2% of their frequencies. The fitted force constants give no imaginary phonon.", "The solution itself came to 4.11 W/(m K), as a mean over directions. That and the figures below may be far off, and count as no values. In our tests, crystals that were too anharmonic mostly came out at 0.4 to 0.9 times their measured conductivities, but CuI at 4 times. The force constants were fitted to the forces in 178 randomly displaced supercells, with Born charges found by perturbation theory with r²SCAN.", "By direction, the solution came to 3.65 W/(m K) along a, 4.79 along b and 3.90 along c.", "The heat capacity is 1.38 MJ/(m³ K). In displacements as large as classical thermal motion's, the cubic forces are 31% of the harmonic ones. The strongest bonds set that figure, which says little of a loosely held atom. Over all the modes, most of which carry little heat, the phonons' widths are on average 2.2% of their frequencies, and would be 1.0% without four-phonon scattering. Four-phonon collisions make 25% of the scattering of those that carry the heat.", "Half of the heat is carried by phonons below 38 cm⁻¹, and nine tenths below 86, in a spectrum that reaches 321 and whose widest gap runs from 154 to 236. Half is carried by free paths of over 42 nm, in modes that hold 1.5% of the heat capacity. Half is carried by phonons that are faster than 2.1 km/s, and half by those that live longer than 19 ps. These medians follow whichever modes still carry the heat, so more scattering can raise them.", "By frequency, in steps of 20 cm⁻¹ from zero, the shares of the heat are 15, 38, 21, 12, 7 and 3%, with 3% above 120. By branch, counted from the lowest at each wavevector, the first 6 carry 21, 29, 20, 4, 4 and 5%, and the other 18 together 16%.", "These are the 8 modes with the largest shares of the heat on this mesh of 1,350 wavevectors, each with its number of equivalent wavevectors, its frequency, speed and lifetime, and their joint share: branch 3 at q = (0, 1/15, 0), ×2, 22 cm⁻¹, 4.3 km/s, 96 ps, 2.3%; branch 3 at q = (1/5, 0, 0), ×2, 22 cm⁻¹, 4.5 km/s, 84 ps, 1.9%; branch 3 at q = (1/5, 1/15, 0), ×4, 29 cm⁻¹, 4.1 km/s, 54 ps, 1.9%; branch 3 at q = (0, 1/15, 1/9), ×4, 32 cm⁻¹, 4.4 km/s, 45 ps, 1.9%; branch 2 at q = (0, 1/15, 0), ×2, 13 cm⁻¹, 2.5 km/s, 220 ps, 1.8%; branch 3 at q = (0, 0, 1/9), ×2, 21 cm⁻¹, 4.3 km/s, 71 ps, 1.6%; branch 3 at q = (1/5, 0, −1/9), ×2, 28 cm⁻¹, 4.5 km/s, 57 ps, 1.3%; branch 2 at q = (1/5, 1/15, 0), ×4, 17 cm⁻¹, 2.7 km/s, 84 ps, 1.3%. The modes nearest Γ also stand for the longer waves that the mesh misses, so their shares, and those of the lowest frequencies, depend on the mesh. The four-phonon rates are sampled at random, so the lifetime and share of a mode that is scattered mostly that way can be far off.", "It would be 38% higher without four-phonon scattering, 2% higher with one isotope of each element, and 1% lower by relaxation times, which treat every collision as resisting the flow. Tunnelling between modes gives 3% of it, or 0.11 W/(m K), which is left out of the shares of the heat above. Our own correction for the longest sound waves, which phono3py's mesh samples poorly, gives 10% of the conductivity. In grains of 100 nm, whose walls scatter every phonon, it is 2.63 W/(m K), or 64% as much. Of the heat in those grains, tunnelling aside, half is carried below 49 cm⁻¹ and nine tenths below 97, and the lowest three branches carry 57%. With the bulk crystal's tunnelling, the conductivity within such a grain is 2.27 W/(m K) along a, 3.19 along b and 2.45 along c. Tunnelling isn't calculated again for the mean values without four-phonon scattering, with one isotope of each element and in grains, but is held at 0.11 W/(m K).", "By the fitted force constants, the lowest optical mode at Γ is 44 cm⁻¹, moving the atoms mostly along b, with 75% of its kinetic energy on Te (43% on Te2 and 32% on Te1) and 16% on Mg; and the lowest mode of the waves that double the cell, at the zone-boundary point q = (1, 0, 0), is 33 cm⁻¹, moving the atoms mostly along c, with 59% of its kinetic energy on Te (31% on Te1 and 28% on Te2), 22% on Se (12% on Se2) and 18% on Mg. Under 40 cm⁻¹ the fit can be off by tens of cm⁻¹, and can hide a weak instability.", "A separate calculation of its harmonic spectrum, by frozen waves, found no imaginary mode at its own wavevectors."]}, "run_times": {"this_property": ["Drawing of randomly displaced supercells: 1 s on 4 vCPUs (AMD EPYC).", "r²SCAN+rVV10 single point, 162 runs: from 8 s (40 atoms, 4 k-points) to 32 s (40 atoms, 8 k-points) on 16 vCPUs (AMD EPYC), summing to 38 min.", "r²SCAN+rVV10 single point, 20 runs (24 atoms): from 15 s (8 k-points) to 39 s (2×2×2 k-mesh) on 4 vCPUs (AMD EPYC), summing to 7.1 min.", "r²SCAN DFPT permittivity and Born charges with their ground state (8 atoms, 72 k-points, further k-points of its own for the field's response): 25 s on 16 vCPUs (AMD EPYC).", "phono3py and FourPhonon, phonon Boltzmann transport with three-phonon scattering and randomly sampled four-phonon processes, after a fit of force constants to given forces (8 atoms, 1,350 three-phonon q-points): 5.7 min on 16 vCPUs (AMD EPYC).", "Together these used 12 vCPU-hours."]}}